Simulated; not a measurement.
{"formula": "LaCuO3", "space_group": "Pbcm", "property": "lattice thermal conductivity", "of": {"temperature_K": 300}, "method": {"name": "the phonons' Boltzmann equation with three-phonon, four-phonon and isotope scattering, and wave-like tunnelling between branches, on forces from r²SCAN", "program": "The DFT code, phono3py 4.13 and FourPhonon 1.3, with our own scripts for the force constants", "known_error": "In our test of r²SCAN near 300 K on 44 crystals that are bonded in three dimensions, it lay typically 13% above single crystals' measured values and 50% above polycrystals', and one in ten was off by a factor of 2."}, "notes": ["The crystal is taken as perfectly ordered, and any mixing of its elements on one kind of site, as in a solid solution, would usually lower the conductivity, and greatly if their masses differ widely.", "The conductivity is a mean over directions, for the perfect lattice as it is at 0 K, whether or not that survives to this temperature.", "The force constants were fitted to the forces in 70 randomly displaced supercells, with Born charges found by perturbation theory with r²SCAN.", "The strongest bonds set the cubic forces' share, which says little of a loosely held atom.", "The carriers' medians are weighted by the heat that each mode carries, and that of the free path needn't be the product of the other two. These medians follow whichever modes still carry the heat, so more scattering can raise them.", "Branches are counted from the lowest at each wavevector.", "The phonons' mesh has 351 wavevectors, and a listed mode's share of the heat is that of all its equivalent wavevectors together. The modes nearest Γ also stand for the longer waves that the mesh misses, so their shares, and those of the lowest frequencies, depend on the mesh.", "Tunnelling between branches is in the conductivity, and is left out of the shares of the heat and of the medians.", "An element's sites are numbered in the order in which the structure lists them.", "Wavevectors q are in the reciprocal axes of the conventional cell.", "The remaining notes are on the crystal's structure and ground state.", "In our tests on oxides and fluorides of Cu or Ag that is beyond divalent, the gap in r²SCAN was typically 45 to 65% narrower than HSE06's, which may itself be too wide."], "structure": {"cell": {"a": 4.028, "b": 12.725, "c": 5.422}, "sites": [["La", "4d", 0.2406, 0.0858, 0.25], ["Cu", "4d", 0.4008, 0.826, 0.25], ["O", "4c", 0.3856, 0.25, 0], ["O", "8e", 0.2464, 0.5848, 0.5175]], "relaxed_in": "r²SCAN", "starting_structure": "a calculated one from the Alexandria database"}, "values": {"conductivity_W_per_m_K": 9.3, "conductivity_by_axis_W_per_m_K": {"a": 8.4, "b": 7.5, "c": 12}, "isotopically_pure_conductivity_W_per_m_K": 9.3, "conductivity_in_100_nm_grains_W_per_m_K": 5.1, "conductivity_by_axis_within_one_100_nm_grain_W_per_m_K": {"a": 4.1, "b": 4.2, "c": 6.8}, "frequency_below_which_heat_is_carried_in_100_nm_grains_cm-1": {"50%": 78, "90%": 238}, "percent_of_heat_by_the_lowest_three_branches_in_100_nm_grains": 48, "lattice_thermal_diffusivity_mm2_per_s": 3.9, "isochoric_heat_capacity_MJ_per_m3_K": 2.37, "heat_carriers": {"median_free_path_nm": 81, "median_speed_km_per_s": 2.7, "median_lifetime_ps": 23, "percent_of_heat_capacity_that_carries_half_the_heat": 0.66}, "frequency_below_which_heat_is_carried_cm-1": {"50%": 56, "90%": 146}, "percent_of_heat_by_frequency_cm-1": {"0 to 50": 45, "50 to 100": 36, "100 to 150": 10, "150 to 200": 3, "200 to 250": 2, "250 to 300": 1, "over 300": 4}, "percent_of_heat_by_branch": {"1": 23, "2": 28, "3": 15, "4": 5, "5": 9, "6": 3, "7 to 60": 17}, "modes_that_carry_the_most_heat": [{"branch": 2, "at": "q = (1/13, 0, 0)", "equivalent_wavevectors": 2, "frequency_cm-1": 18, "speed_km_per_s": 2.9, "lifetime_ps": 410, "percent_of_heat": 4.7}, {"branch": 3, "at": "q = (0, 0, 1/9)", "equivalent_wavevectors": 2, "frequency_cm-1": 48, "speed_km_per_s": 6.8, "lifetime_ps": 65, "percent_of_heat": 4.7}, {"branch": 2, "at": "q = (1/13, 0, 1/9)", "equivalent_wavevectors": 4, "frequency_cm-1": 28, "speed_km_per_s": 3.0, "lifetime_ps": 110, "percent_of_heat": 2.8}, {"branch": 1, "at": "q = (0, 1/3, 0)", "equivalent_wavevectors": 2, "frequency_cm-1": 25, "speed_km_per_s": 2.9, "lifetime_ps": 150, "percent_of_heat": 2.8}, {"branch": 2, "at": "q = (1/13, 1/3, 1/9)", "equivalent_wavevectors": 8, "frequency_cm-1": 43, "speed_km_per_s": 3.1, "lifetime_ps": 47, "percent_of_heat": 2.5}, {"branch": 3, "at": "q = (1/13, 0, 0)", "equivalent_wavevectors": 2, "frequency_cm-1": 33, "speed_km_per_s": 5.0, "lifetime_ps": 72, "percent_of_heat": 2.5}, {"branch": 3, "at": "q = (1/13, 0, 1/9)", "equivalent_wavevectors": 4, "frequency_cm-1": 56, "speed_km_per_s": 6.0, "lifetime_ps": 26, "percent_of_heat": 2.5}, {"branch": 1, "at": "q = (1/13, 0, 1/9)", "equivalent_wavevectors": 4, "frequency_cm-1": 28, "speed_km_per_s": 2.9, "lifetime_ps": 100, "percent_of_heat": 2.3}], "heat_capacity_weighted_anharmonic_linewidth_percent_of_frequency": 1.5, "cubic_forces_at_classical_thermal_displacements_percent_of_harmonic": 15, "four_phonon_percent_of_heat_carrying_phonons_scattering": 3, "tunnelling_percent_of_conductivity": 3}, "ground_state": {"method": "r²SCAN", "program": "dft", "energy_above_hull_meV_per_atom": 23, "magnetic_order": "none"}, "notes_on_the_results": {"notes": ["The conductivity would be 4% higher without four-phonon scattering, and unchanged in the relaxation-time approximation.", "Our own correction for the longest sound waves, which phono3py's mesh samples poorly, gives 15% of the conductivity.", "The grains' walls are taken to scatter every phonon. The conductivity in grains includes 0.28 W/(m K) of tunnelling, which was calculated again with the walls' scattering added to the modes' widths. The values by axis within one grain include tunnelling.", "By the fitted force constants, the lowest optical mode at Γ is 68 cm⁻¹, moving the atoms mostly along a, with 81% of its kinetic energy on La and 12% on O (11% on O2); and the lowest mode of the waves that double the cell, at q = (0, 1/2, 0), is 37 cm⁻¹, moving the atoms mostly along a, with 60% of its kinetic energy on La, 22% on Cu and 18% on O (12% on O2). Under 40 cm⁻¹ the fit can be off by tens of cm⁻¹, and can hide a weak instability. A mode can be low because its atoms are heavy, so these shares needn't show which atom is held most loosely.", "A separate calculation of its harmonic spectrum, by frozen waves, found no imaginary mode at its own wavevectors.", "The remaining notes are on the crystal's structure and ground state.", "The crystal lies 23 meV per atom above another structure of this formula, a measured one (COD 1551940) in space group R-3c."]}, "run_times": {"this_property": ["Drawing of randomly displaced supercells: 1 s on 4 vCPUs (AMD EPYC).", "r²SCAN single point, 74 runs: from 12 s (80 atoms, 4 k-points) to 47 s (100 atoms, 8 k-points) on 16 vCPUs (AMD EPYC), summing to 31 min.", "r²SCAN DFPT permittivity and Born charges with their ground state (20 atoms, 80 k-points, further k-points of its own for the field's response): 37 s on 16 vCPUs (AMD EPYC).", "phono3py and FourPhonon, phonon Boltzmann transport with three-phonon scattering and randomly sampled four-phonon processes, after a fit of force constants to given forces (20 atoms, 351 three-phonon q-points): 4.5 min on 16 vCPUs (AMD EPYC).", "Together these used 9.5 vCPU-hours."]}}